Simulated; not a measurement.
{"title": "Ge₂H₆(g) → GeH₃* + GeH₃*, at two bonded surface atoms (bare Ge and bare Ge) on otherwise H-covered Ge(110)", "sort": "dissociative adsorption", "process": "epitaxy on Ge from the vapour, or its doping, pretreatment or contamination", "equation": "Ge₂H₆(g) → GeH₃* + GeH₃*", "surface": "H-covered Ge(110): unreconstructed. Each dangling bond bears H, except at the reacting site. The site is two bonded surface atoms (Ge and Ge), which are bare. What it costs to uncover a site isn't counted. In the equation, * marks a group on the surface.", "molecules": ["digermane"], "series": [{"series": "dissociative adsorption, as the crystal changes (reaction: Ge₂H₆(g) → GeH₃* + GeH₃*; face: (110); cover of the other sites: H; site: two bonded surface atoms)", "what_changes": "the crystal", "here": "Ge, at two bonded surface atoms (bare Ge and bare Ge)"}, {"series": "dissociative adsorption, as the reaction changes (crystal: Ge; face: (110); cover of the other sites: H; at two bonded surface atoms (bare Ge and bare Ge))", "what_changes": "the reaction", "here": "Ge₂H₆(g) → GeH₃* + GeH₃*"}, {"series": "dissociative adsorption, as the face changes (reaction: Ge₂H₆(g) → GeH₃* + GeH₃*; crystal: Ge; cover of the other sites: H)", "what_changes": "the face", "here": "(110), at two bonded surface atoms (bare Ge and bare Ge)"}], "method": {"slab": "The slab has 5 atomic layers, and was built at the bulk's r²SCAN+rVV10 lattice constants. Its lowest layer is held, as is the underside's ending of H. The top's reconstruction and cover were chosen, and weren't tested against others. For this record DFT relaxed all but the 24 held atoms of the slab's 82 (Ge₆₀H₂₂), in a periodic cell of 12.00 by 11.31 Å at 90° (1.36 nm²) that is 27.5 Å high.", "dft": "Plane-wave PAW DFT in our DFT code, with a cutoff of 510 eV (around which the plane waves fade out), a 2×2 mesh of k-points shifted from Γ by 0.5 and 0.5 of a step, Gaussian smearing of 0.02 eV and a dipole correction. Each gas is one molecule in a box, at the same cutoff. Structures were converged on r²SCAN+rVV10's own forces, to 0.03 eV/Å unless a doubt says otherwise, by our optimiser, in which a learned potential only chooses the next point. Each energy is then a single point with a search for lower electronic states, magnetic ones included. The values in HSE06-D3(BJ), rev-vdW-DF2 and RPBE are such single points on r²SCAN+rVV10's structures, and not those methods' own minima or saddles. RPBE has no dispersion term, so can put a state that dispersion binds, as it does a large adsorbed molecule, far too high.", "search": "Paths were searched with the potential PET-MAD (PET-MAD-S 1.6, learned from r²SCAN without spin), with D3(BJ) added. From 2 choices of reacting atoms it relaxed 117 poses with the bonds half made, tried to climb from 15 of them to saddles, and drove the bonds from 10 other starts, and found 12 paths, repeats included. 3 of the lowest paths were then tried in DFT. The record gives one that runs downhill from the gas if there is one, and otherwise the lowest, preferring those without side reactions. Each saddle has a negative curvature in DFT, and was followed down on both sides. A lower path, or another reaction altogether, may exist. Any barrier between the gas and the path's start wasn't searched for in DFT.", "clusters": "A value “on a cluster” is the slab's in HSE06-D3(BJ), plus the named method's less HSE06-D3(BJ)'s on H18Ge8, which is cut from each structure around the reacting atoms, with H on its 10 cut bonds. A gas is its own cluster. Those runs are our DFT code's, all-electron and scalar-relativistic, with the functionals in x2c-TZVPPall with added diffuse functions, and with no counterpoise correction. Whatever the cluster leaves out, such as most of a molecule's binding by dispersion, stays the hybrid's. As a test of the cut, the change from r²SCAN+rVV10 to HSE06-D3(BJ) in the barrier differs by 0.00 eV between cluster and slab, or 1% of that value.", "zero_point_terms": "They are harmonic, from the vibrations of 16 atoms at and around the reacting bonds, with all the others held. Each is for r²SCAN+rVV10's own states, and needn't suit a method whose value is between others.", "warnings": "The optimiser's points go through the program's interface for dynamics, which can warn of a trajectory's energy whenever the search jumps to an unrelated structure. A real change of electronic state at a given structure shows against its single point, and is then listed as a doubt."}, "known_errors": ["This sort of step missed our check against measurements. Against 3 measured activation energies of hydrides' and HCl's sticking on Si(001) and Ge(001), with zero-point terms added and the lowest of our mechanisms for each, r²SCAN+rVV10 was off by 0.33 eV on average (98% of their mean size), and too low in each. On the same structures the error was 0.26 eV (77%) in HSE06-D3(BJ), 0.21 eV (62%) in rev-vdW-DF2, 0.19 eV (57%) in RPBE. An apparent activation energy of sticking is only a rough measure of the saddle's energy from the gas.", "In 94 random steps of this kind, a second search with two to four times the tries found a path more than 0.1 eV lower, or one with no barrier, in 6, where barriers averaged 1.0 eV. Six slower ones hadn't ended, and neither search can find a mechanism that wasn't among its routes.", "On our structures, mostly of non-metals, VASP's single points repeated 133 of r²SCAN+rVV10's barriers to 0.008 eV on average (1% of their mean size), and 159 reaction energies to 0.012 eV (1%). A finer k-mesh moved such values by under 0.01 eV on average (under 1%), and by 0.17 eV at most.", "Energies are electronic ones, extrapolated to no smearing, with no zero-point, thermal or entropy terms and no spin–orbit coupling. They hold for this slab and coverage, and the slab's size wasn't varied for this case."], "doubts": ["Some of these results are doubtful; see the notes after them."], "reacting_bonds": {"site_and_mechanism": "GeH₃ goes to a surface Ge atom and GeH₃ to the other", "bonds_to_form": ["Ge83–Ge4", "Ge84–Ge8"], "bonds_to_break": ["Ge83–Ge84"]}, "outcome": "One saddle was found on the path.", "values": [{"quantity": "barrier", "definition": "The energy of the saddle less that of the path's start.", "eV": {"r²SCAN+rVV10": 0.79, "HSE06-D3(BJ)": 0.79, "rev-vdW-DF2": 0.82, "RPBE": 0.9, "ωB97M-V on a cluster": 0.95}, "agreement": "The slab's 3 methods with dispersion span 0.03 eV, or 4% of r²SCAN+rVV10's value.", "zero_point_term_to_add_eV": {"r²SCAN+rVV10": -0.06}}, {"quantity": "saddle's energy from the gas", "definition": "The energy of the saddle less that of the reactants apart. It's negative where the saddle lies below the gas's level.", "eV": {"r²SCAN+rVV10": 0.35, "HSE06-D3(BJ)": 0.17, "rev-vdW-DF2": 0.44, "RPBE": 1.11, "ωB97M-V on a cluster": 0.42}, "agreement": "The slab's 3 methods with dispersion agree on the sign, and span 0.27 eV, or 77% of r²SCAN+rVV10's value. RPBE, without dispersion, has the same sign as r²SCAN+rVV10.", "zero_point_term_to_add_eV": {"r²SCAN+rVV10": -0.06}}, {"quantity": "reverse barrier, with further reactions", "definition": "The energy of the saddle less that of the path's end. It isn't that of the equation as written, since other bonds have changed too (in the path's end, Ge4–H88 formed).", "eV": {"r²SCAN+rVV10": 0.84, "HSE06-D3(BJ)": 0.92, "rev-vdW-DF2": 0.7, "RPBE": 0.56, "ωB97M-V on a cluster": 1.1}, "agreement": "The slab's 3 methods with dispersion span 0.22 eV, or 26% of r²SCAN+rVV10's value.", "zero_point_term_to_add_eV": {"r²SCAN+rVV10": -0.02}}, {"quantity": "largest rise", "definition": "Each method's own largest rise from one state to a later one, between the reactants and the products, among the states that it calculated. In r²SCAN+rVV10 it's from the path's start to the saddle.", "eV": {"r²SCAN+rVV10": 0.79, "HSE06-D3(BJ)": 0.79, "rev-vdW-DF2": 0.82, "RPBE": 1.11, "ωB97M-V on a cluster": 0.95}, "agreement": "The slab's 3 methods with dispersion span 0.03 eV, or 4% of r²SCAN+rVV10's value.", "zero_point_term_to_add_eV": {"r²SCAN+rVV10": -0.06}}, {"quantity": "adsorption energy", "definition": "The energy of the path's start less that of the reactants apart. It's negative where the gas binds, before it reacts. Only places near the reacting sites were searched.", "eV": {"r²SCAN+rVV10": -0.45, "HSE06-D3(BJ)": -0.62, "rev-vdW-DF2": -0.38, "RPBE": 0.22, "ωB97M-V on a cluster": -0.53}, "agreement": "The slab's 3 methods with dispersion agree on the sign, and span 0.24 eV, or 53% of r²SCAN+rVV10's value. RPBE, without dispersion, has the opposite sign to r²SCAN+rVV10.", "zero_point_term_to_add_eV": {"r²SCAN+rVV10": 0.0}}, {"quantity": "reaction energy, with further reactions", "definition": "The energy of the path's end less that of the reactants apart. It's negative where the step releases energy. The product is the minimum in which this path ends, and may not be the lowest. It isn't that of the equation as written, since other bonds have changed too (in the path's end, Ge4–H88 formed).", "eV": {"r²SCAN+rVV10": -0.49, "HSE06-D3(BJ)": -0.74, "rev-vdW-DF2": -0.26, "RPBE": 0.55, "ωB97M-V on a cluster": -0.69}, "agreement": "The slab's 3 methods with dispersion agree on the sign, and span 0.48 eV, or 98% of r²SCAN+rVV10's value. RPBE, without dispersion, has the opposite sign to r²SCAN+rVV10.", "zero_point_term_to_add_eV": {"r²SCAN+rVV10": -0.03}}, {"quantity": "reaction energy to the lowest product found", "definition": "The same equation's energy, to the lowest product of a separate search over sites and conformers, which a learned potential proposed and DFT relaxed. No path to that product was calculated. This case's series take this value. Its route or site, before it relaxed: GeH₃ goes to a surface Ge atom and GeH₃ to the other. In it Ge4 is bonded to Ge83, Ge7, Ge16 and Ge8; Ge8 is bonded to Ge84, Ge5, Ge20 and Ge4; Ge83 is bonded to H90, H89, H88 and Ge4; Ge84 is bonded to H85, H87, H86 and Ge8.", "eV": {"r²SCAN+rVV10": -2.01, "HSE06-D3(BJ)": -2.25, "rev-vdW-DF2": -1.59, "RPBE": -0.79}, "agreement": "The slab's 3 methods with dispersion agree on the sign, and span 0.66 eV, or 33% of r²SCAN+rVV10's value. RPBE, without dispersion, has the same sign as r²SCAN+rVV10."}], "rate_constants": {"about": "log₁₀ of rates in s⁻¹ over one saddle at one site, by harmonic transition-state theory. Each takes its method's energies, and r²SCAN+rVV10's quantum vibrations of the atoms that the zero-point terms cover, with those under 50 cm⁻¹ raised to that. The spread is that of the methods with dispersion. It isn't the whole error, since tunnelling, other paths, anharmonic motion and the other atoms' entropy are left out. None is given where a barrier is too low for the theory, or from a molecule that the method binds by under 3kT. They haven't been checked against measurements, and aren't rates of growth or etching.", "tables": [{"of": "From the gas over the saddle. It's for a free site and an ideal gas at 1 Torr, and holds while adsorbed molecules mostly desorb again. None is given where they would mostly fill the site.", "rates": [{"celsius": 300, "log10_per_second": {"r²SCAN+rVV10": -1.8, "HSE06-D3(BJ)": -0.2, "rev-vdW-DF2": -2.6, "RPBE": -8.5, "ωB97M-V on a cluster": -2.4}, "spread_in_decades": 2.4}, {"celsius": 400, "log10_per_second": {"r²SCAN+rVV10": -1.3, "HSE06-D3(BJ)": 0.0, "rev-vdW-DF2": -2.0, "RPBE": -7.0, "ωB97M-V on a cluster": -1.8}, "spread_in_decades": 2.0}, {"celsius": 500, "log10_per_second": {"r²SCAN+rVV10": -0.9, "HSE06-D3(BJ)": 0.3, "rev-vdW-DF2": -1.5, "RPBE": -5.9, "ωB97M-V on a cluster": -1.3}, "spread_in_decades": 1.8}]}, {"of": "From the path's start over the saddle. The molecule can desorb instead, so this doesn't rank gases by how readily they react.", "rates": [{"celsius": 300, "log10_per_second": {"r²SCAN+rVV10": 5.7, "HSE06-D3(BJ)": 5.7, "rev-vdW-DF2": 5.5, "RPBE": null, "ωB97M-V on a cluster": 4.3}, "spread_in_decades": 1.4}, {"celsius": 400, "log10_per_second": {"r²SCAN+rVV10": 6.7, "HSE06-D3(BJ)": 6.7, "rev-vdW-DF2": 6.5, "RPBE": null, "ωB97M-V on a cluster": 5.5}, "spread_in_decades": 1.2}, {"celsius": 500, "log10_per_second": {"r²SCAN+rVV10": 7.4, "HSE06-D3(BJ)": 7.4, "rev-vdW-DF2": 7.2, "RPBE": null, "ωB97M-V on a cluster": 6.4}, "spread_in_decades": 1.0}]}]}, "notes": ["HSE06-D3(BJ)'s values, and those on a cluster that build on them, are less sure, since the program warned of the path's start (dispersion reference change)."], "states": {"about": "All of these are r²SCAN+rVV10's, unless a key names another method. An atom's number is its place in the cell, and a bonded neighbour is any atom within about 1.3 times the sum of the covalent radii, which at a saddle can be a mere contact. Energies count from the surface before the step, with any arriving gas far away. An imaginary wavenumber is from DFT's curvature along a direction that the optimiser's model gave, so its size is a lower limit. Stiff vibrations are the harmonic ones above 1300 cm⁻¹, of the atoms around the reacting bonds alone. Bader's charges are left out where their basins were doubtful, and on a slab with covalent bonds between like atoms, where their signs can mislead. Löwdin's are on another scale, and are too positive by the electrons that their orbitals miss, as their mean shows. A slab's gap and edges are those of the whole thin slab at its k-points, surface states and underside included, so they aren't the material's own. Those points omit Γ, so they can overstate even the slab's gap, and serve only to compare states. Where a molecule has no bound empty level, its LUMO is a state of its box. The dipole is the whole cell's, and is positive where its positive end is on top.", "in_order": [{"state": "the surface before the step", "is": "a minimum", "stiff_vibrations_per_cm": [2015, 2043], "bonded_neighbours_Å": {"Ge4": "Ge8 2.43, Ge7 2.43, Ge16 2.43", "Ge8": "Ge4 2.43, Ge5 2.50, Ge20 2.57"}, "loewdin_charges_e": {"Ge4": 0.18, "Ge8": -0.08, "mean of all atoms": 0.03}, "gap_eV": {"r²SCAN+rVV10": 0.98, "HSE06-D3(BJ)": 1.33}, "band_edges_from_the_vacuum_eV": {"r²SCAN+rVV10": {"highest_filled": -5.0, "lowest_empty": -4.02}, "HSE06-D3(BJ)": {"highest_filled": -5.14, "lowest_empty": -3.81}}, "dipole_e_Å": -0.06}, {"state": "the arriving gas", "is": "a molecule of Ge₂H₆", "lengths_Å": {"Ge83–Ge84": 2.4}, "stiff_vibrations_per_cm": [2136, 2141, 2145, 2146, 2155, 2156], "bonded_neighbours_Å": {"Ge83": "H90 1.52, H89 1.52, H88 1.52, Ge84 2.40", "Ge84": "H86 1.52, H87 1.52, H85 1.52, Ge83 2.40"}, "loewdin_charges_e": {"Ge83": 0.28, "Ge84": 0.28, "mean of all atoms": 0.04}, "homo_lumo_gap_eV": {"r²SCAN+rVV10": 6.99, "HSE06-D3(BJ)": 7.16}}, {"state": "the path's start", "is": "a minimum", "energy_eV": -0.45, "lengths_Å": {"Ge83–Ge4": 3.35, "Ge84–Ge8": 3.88, "Ge83–Ge84": 2.4}, "stiff_vibrations_per_cm": [1788, 1998, 2028, 2126, 2133, 2153, 2161, 2176], "bonded_neighbours_Å": {"Ge4": "Ge16 2.45, Ge7 2.45, Ge8 2.46", "Ge8": "Ge4 2.46, Ge5 2.50, Ge20 2.53", "Ge83": "H90 1.52, H89 1.53, H88 1.58, Ge84 2.40", "Ge84": "H86 1.52, H85 1.52, H87 1.53, Ge83 2.40"}, "loewdin_charges_e": {"Ge4": 0.19, "Ge8": -0.14, "Ge83": 0.33, "Ge84": 0.28, "mean of all atoms": 0.03}, "gap_eV": {"r²SCAN+rVV10": 1.24, "HSE06-D3(BJ)": 1.62}, "dipole_e_Å": 0.27}, {"state": "the saddle", "is": "a saddle", "energy_eV": 0.35, "lengths_Å": {"Ge83–Ge4": 2.73, "Ge84–Ge8": 2.7, "Ge83–Ge84": 2.65}, "angles_deg": {"Ge84–Ge83–Ge4": 94, "Ge83–Ge84–Ge8": 77}, "imaginary_wavenumber_per_cm": 148, "stiff_vibrations_per_cm": [1374, 1907, 2004, 2014, 2017, 2042, 2055, 2131], "bonded_neighbours_Å": {"Ge4": "H88 1.69, Ge7 2.44, Ge16 2.45, Ge8 2.47, Ge83 2.73", "Ge8": "Ge5 2.47, Ge4 2.47, Ge20 2.49, Ge84 2.70", "Ge83": "H89 1.54, H90 1.55, H88 1.81, Ge84 2.65, Ge4 2.73", "Ge84": "H86 1.53, H85 1.54, H87 1.57, Ge83 2.65, Ge8 2.70"}, "loewdin_charges_e": {"Ge4": 0.12, "Ge8": -0.05, "Ge83": 0.23, "Ge84": 0.29, "mean of all atoms": 0.03}, "gap_eV": {"r²SCAN+rVV10": 1.91, "HSE06-D3(BJ)": 2.3}, "dipole_e_Å": -0.04, "other_bonds_since_the_reactants": "Ge4–H88 formed"}, {"state": "the path's end", "is": "a minimum", "energy_eV": -0.49, "lengths_Å": {"Ge83–Ge4": 2.73, "Ge84–Ge8": 2.44, "Ge83–Ge84": 3.73}, "stiff_vibrations_per_cm": [1386, 1901, 1929, 2042, 2054, 2125, 2145, 2164], "bonded_neighbours_Å": {"Ge4": "H88 1.67, Ge7 2.44, Ge8 2.44, Ge16 2.45, Ge83 2.73", "Ge8": "Ge5 2.44, Ge84 2.44, Ge4 2.44, Ge20 2.46", "Ge83": "H90 1.57, H89 1.58, H88 1.81, Ge4 2.73", "Ge84": "H86 1.52, H85 1.52, H87 1.53, Ge8 2.44"}, "loewdin_charges_e": {"Ge4": 0.14, "Ge8": 0.01, "Ge83": 0.01, "Ge84": 0.27, "mean of all atoms": 0.03}, "gap_eV": {"r²SCAN+rVV10": 2.07, "HSE06-D3(BJ)": 2.43}, "dipole_e_Å": -0.14, "other_bonds_since_the_reactants": "Ge4–H88 formed"}]}, "structures": {"about": "Positions in Å of the reacting groups and the atoms that hold them, with the vacuum along +z. The slab is periodic in its plane, so two bonded atoms may be printed a cell apart. The minima and saddles are r²SCAN+rVV10's.", "the path's start": "Ge4 2.19 4.55 14.90; Ge5 5.91 4.33 15.20; Ge7 0.02 5.64 15.16; Ge8 4.07 5.97 15.62; Ge16 2.02 2.81 13.20; Ge20 3.97 7.00 13.31; Ge83 1.67 3.11 17.89; Ge84 2.80 4.85 19.11; H85 4.30 4.76 18.88; H86 2.27 6.21 18.69; H87 2.50 4.61 20.59; H88 2.08 3.20 16.36; H89 2.08 1.70 18.30; H90 0.16 3.26 17.89", "the saddle": "Ge4 2.00 4.34 15.06; Ge5 5.92 4.28 15.20; Ge7 -0.05 5.65 15.19; Ge8 3.98 5.79 15.42; Ge16 2.00 2.78 13.17; Ge20 4.03 7.04 13.27; Ge83 2.50 3.90 17.72; Ge84 3.68 6.24 18.07; H85 5.04 6.97 18.07; H86 2.52 7.23 18.06; H87 3.71 5.63 19.51; H88 1.77 3.14 16.24; H89 3.31 2.62 17.98; H90 1.17 3.70 18.50", "the path's end": "Ge4 1.99 4.28 15.15; Ge5 5.99 4.24 15.20; Ge7 -0.03 5.63 15.21; Ge8 4.01 5.65 15.28; Ge16 2.00 2.81 13.18; Ge20 4.00 7.07 13.27; Ge83 1.85 3.65 17.80; Ge84 3.83 6.79 17.43; H85 4.48 8.17 17.38; H86 2.36 6.96 17.80; H87 4.54 5.94 18.48; H88 1.90 2.93 16.13; H89 2.70 2.33 17.95; H90 0.45 2.93 17.76"}, "notes_on_the_results": {"doubts": ["At the path's end one of a fragment's own H atoms bridges to its site. The equation's product has no such bridge, and the way on to it wasn't calculated.", "By the path's end, Ge4–H88 formed too. The equation doesn't show that, and the energies include it."]}, "run_times": ["relaxations with the learned potential PET-MAD and D3(BJ) (82 atoms): 18 s on 8 vCPUs (Intel Xeon).", "search for the step's paths with the learned potential PET-MAD and D3(BJ) (90 atoms): 2,032 s on 16 vCPUs (AMD EPYC).", "r²SCAN+rVV10 relaxation in our DFT code, with the learned potential PET-MAD choosing the steps, 7 runs (82 to 90 atoms): 87 to 331 s each on 16 vCPUs (AMD EPYC).", "r²SCAN+rVV10 single point in our DFT code, with a search for lower electronic states, 10 runs (82 to 90 atoms): 155 to 219 s each on 16 vCPUs (AMD EPYC).", "r²SCAN+rVV10 relaxation of a molecule in our DFT code, with the learned potential PET-MAD choosing the steps (8 atoms): 21 s on 8 vCPUs (AMD EPYC).", "r²SCAN+rVV10 single point of a molecule in our DFT code, with a search for lower electronic states (8 atoms): 20 s on 8 vCPUs (AMD EPYC).", "r²SCAN+rVV10 search for saddles and their ends in our DFT code, with the learned potential PET-MAD choosing the steps (90 atoms): 1,612 s on 16 vCPUs (AMD EPYC).", "rev-vdW-DF2 single point of a molecule in our DFT code, with a search for lower electronic states (8 atoms): 14 s on 8 vCPUs (AMD EPYC).", "RPBE single point of a molecule in our DFT code, with a search for lower electronic states (8 atoms): 6 s on 8 vCPUs (AMD EPYC).", "HSE06-D3(BJ) single point of a molecule in our DFT code, with a search for lower electronic states (8 atoms): 18 s on 8 vCPUs (AMD EPYC).", "rev-vdW-DF2 single point in our DFT code, with a search for lower electronic states, 2 runs (82 to 90 atoms): 120 to 182 s each on 16 vCPUs (AMD EPYC).", "RPBE single point in our DFT code, with a search for lower electronic states, 2 runs (82 to 90 atoms): 109 to 160 s each on 16 vCPUs (AMD EPYC, Intel Xeon).", "HSE06-D3(BJ) single point in our DFT code, with a search for lower electronic states, 2 runs (82 to 90 atoms): 23 to 24 s each on one H200.", "rev-vdW-DF2 single points on 3 structures in our DFT code, with a search for lower electronic states (90 atoms): 346 s on 16 vCPUs (AMD EPYC).", "RPBE single points on 3 structures in our DFT code, with a search for lower electronic states (90 atoms): 375 s on 16 vCPUs (AMD EPYC).", "HSE06-D3(BJ) single points on 3 structures in our DFT code, with a search for lower electronic states (90 atoms): 67 s on one H200.", "r²SCAN+rVV10 force constants by finite differences in our DFT code, 4 runs (82 to 90 atoms): 974 to 2,221 s each on 16 vCPUs (AMD EPYC).", "r²SCAN+rVV10 force constants by finite differences in our DFT code (8 atoms): 106 s on 8 vCPUs (AMD EPYC).", "search for the lowest product with the learned potential PET-MAD and D3(BJ) (90 atoms): 154 s on 16 vCPUs (Intel Xeon).", "ωB97M-V single point in our DFT code, with a search for lower electronic states (90 atoms): 70 s on one H200.", "single points of a molecule or a capped cluster in HSE06-D3(BJ), ωB97M-V, r²SCAN+rVV10, in a triple-zeta basis, in our DFT code, 5 runs (8 to 26 atoms): 7 to 72 s each on 8 vCPUs (AMD EPYC, Intel Xeon)."]}